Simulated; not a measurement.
{"formula": "CaY2Pt", "space_group": "Cmcm", "property": "relaxed structure and formation energy", "method": {"name": "r²SCAN", "program": "dft", "known_error": "On alloys and other crystals with few anions or none in our tests, it missed measured formation enthalpies by 0.05 eV per atom and volumes by 1.5% on average. Its competing phases and elements may have used any of our builds. Put on one zero, their energies agreed within 0.13 meV per atom in nine of ten, but about one magnetic run in fifty ended in another state."}, "notes": ["A learned potential took the relaxation's first steps, and DFT finished it. No distortion of lower symmetry was looked for, except any that an order of spins or orbitals brings, so the crystal may be unstable against one.", "The values with spin–orbit coupling rest on a further run, with no atom moved and the spins started along c. All the others leave it out.", "The hull is built from a list of measured and predicted phases of these elements, in the same method. Most of those were relaxed by a learned potential and then loosely by DFT, which in a few left the potential's cell as it was.", "In our tests the cohesive energies of 22 transition metals missed by 0.4 eV per atom on average, and a compound carries its elements' errors in proportion.", "The states at the Fermi level are averaged over about 0.1 eV.", "The formation energy is relative to fcc Ca, hcp Y (ferromagnetic in r²SCAN, unlike the real metal; the moments lower that metal by about 40 meV per Y atom) and fcc Pt.", "Our list of phases has no other structure of this formula, so none was compared."], "caution": "Some of these results are doubtful; see the notes after them.", "structure": {"cell": {"a": 3.993, "b": 12.598, "c": 9.116}, "sites": [["Ca", "4c", 0, 0.0695, 0.25], ["Y", "8f", 0, 0.3535, 0.0607], ["Pt", "4c", 0, 0.7597, 0.25]], "relaxed_in": "r²SCAN", "before_relaxation": {"source": "a calculated one from the Alexandria database", "space_group": "Cmcm", "cell": {"a": 4.002, "b": 12.511, "c": 9.126}, "sites": [["Ca", "4c", 0, 0.0658, 0.25], ["Y", "8f", 0, 0.3553, 0.0604], ["Pt", "4c", 0, 0.7606, 0.25]]}}, "values": {"formation_energy_eV_per_atom": -0.661, "energy_above_hull_meV_per_atom": 87, "cohesive_energy_eV_per_atom": 4.66, "band_gap_eV": 0.0, "states_at_fermi_level_per_eV_per_atom": 0.91, "unenhanced_sommerfeld_coefficient_mJ_per_K2_per_mol_of_atoms": 2.14, "density_g_per_cm3": 5.98, "volume_Å3_per_atom": 28.66, "magnetic_order": "ferromagnetic", "kind_of_order_is_decided_in_this_method": false, "net_moment_μB_per_formula_unit": 1.11, "formation_energy_with_spin_orbit_eV_per_atom": -0.652, "band_gap_with_spin_orbit_eV": 0.0, "states_at_fermi_level_with_spin_orbit_per_eV_per_atom": 0.98, "dimensions_of_bonding": 3, "is_polar": false, "nearest_neighbours_Å": {"Y–Pt": 2.89, "Ca–Pt": 3.12}, "neighbours": {"Ca": "3 Pt (2 at 3.12 and 1 at 3.90 Å, the nearest two 80° apart), 10 Y (4 at 3.60, 4 at 3.79 and 2 at 3.97 Å) and 2 Ca at 3.99 Å", "Y": "3 Pt (2 at 2.89 and 1 at 3.17 Å), 3 Y (1 at 3.45 and 2 at 3.47 Å) and 4 Ca (2 at 3.60 and 2 at 3.79 Å)", "Pt": "6 Y (4 at 2.89 and 2 at 3.17 Å) and 3 Ca (2 at 3.12 and 1 at 3.90 Å)"}, "shortest_distances_of_other_pairs_Å": {"Pt–Pt": 3.99}, "lowest_mixture_of_other_formulas": [{"formula": "Y2Pt", "space_group": "Pnma", "share_of_atoms": 0.75, "formation_energy_eV_per_atom": -0.998, "structure_is_from": "the Materials Project"}, {"formula": "Ca", "share_of_atoms": 0.25}], "energy_above_that_mixture_meV_per_atom": 87}, "notes_on_the_results": {"notes": ["A rougher run with slight opposed spins ended close enough in energy to parallel spins that those may not be the lowest, so the kind of order isn't decided.", "DFT often gives a metal weak moments that the real one lacks, so this one's may not be real."]}, "run_times": {"relaxation_and_ground_state": ["The learned potential PET-MAD, first guess at the structure, which DFT may not use (8 atoms): 13 s on 4 vCPUs (AMD EPYC).", "r²SCAN single point, 9 runs (8 atoms): from 11 s (144 k-points, light settings) to 56 s (144 k-points, spin-polarised, light settings) on 4 vCPUs (Intel Xeon), summing to 5.0 min.", "r²SCAN single point, 2 runs (spin-polarised): 10 s (16 atoms, 72 k-points, light settings) and 15 s (8 atoms, 432 k-points) on 16 vCPUs (AMD EPYC).", "r²SCAN relaxation, 2 runs (8 atoms, 160 k-points): 9 s (5 steps) and 42 s (spin-polarised, 6 steps) on 16 vCPUs.", "r²SCAN single point with band energies (8 atoms, 432 k-points, bands at 187 k-points, spin-polarised): 19 s on 16 vCPUs (AMD EPYC).", "r²SCAN single point with density of states (8 atoms, 96 k-points, 768-point k-mesh for the density of states, spin-polarised): 19 s on 16 vCPUs (AMD EPYC).", "r²SCAN+SOC single point with density of states (8 atoms, 96 k-points, 768-point k-mesh for the density of states): 46 s on 16 vCPUs (AMD EPYC).", "Together these used 64 vCPU-minutes."]}}